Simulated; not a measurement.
{"formula": "Bi5CuS8", "space_group": "C2", "property": "second-order optical susceptibility", "method": {"name": "r²SCAN perturbation theory to third order, for the electrons at low frequency with the ions held", "program": "The DFT code, with our own scripts for the figures over directions", "known_error": "The error of these figures isn't known, since our tests against measurement counted no such run."}, "notes": ["The response has local fields but no excitons, and keeps r²SCAN's own gap, which is about 0.3 eV on its k-mesh, though a mesh can miss the band edges.", "Copper's filled 3d levels lie too high in r²SCAN, which often makes the gap far too narrow, so the electrons' response may be several times too large.", "Where a cation has a lone pair, as Pb, Bi and Sn can, r²SCAN can greatly overstate the polar distortion, as it did in PbTiO₃ and Sn₂P₂S₆.", "The remaining notes are on the crystal's structure and ground state.", "r²SCAN puts Cu's and Ag's filled d levels too high, so such a compound's gap is typically 0.6 to 1.1 eV too narrow, and can close.", "With spin–orbit coupling a gap in r²SCAN is usually too narrow, so it needn't be nearer the real one than the gap without."], "caution": "Some of these results are doubtful; see the notes after them.", "structure": {"cell": {"a": 13.155, "b": 4.054, "c": 14.283, "beta": 114.47}, "sites": [["Bi", "2a", 0, 0, 0], ["Bi", "4c", 0.1561, 0.5033, 0.8447], ["Bi", "4c", 0.2154, 0.5461, 0.3655], ["Cu", "2b", 0, 0.7221, 0.5], ["S", "4c", 0.0061, 0.9959, 0.8052], ["S", "4c", 0.1259, 1.0018, 0.4523], ["S", "4c", 0.1424, 0.5185, 0.6531], ["S", "4c", 0.1631, 0.4933, 0.0681]], "relaxed_in": "r²SCAN", "starting_structure": "a calculated one from the Materials Project"}, "values": {"powder_d_pm_per_V": null, "largest_d_with_pump_and_harmonic_polarised_alike_pm_per_V": null}, "ground_state": {"method": "r²SCAN", "program": "dft", "energy_above_hull_meV_per_atom": 11, "magnetic_order": "none"}, "notes_on_the_results": {"notes": ["This run failed a check, so its figures are only in these notes, as calculated, and aren't given as values. In r²SCAN the gap is only 0.27 eV, under our limit of 0.3 eV, below which a response of third order may be far off. In r²SCAN the least direct gap is only 0.32 eV, under our limit of 0.7 eV, below which a response of third order depends strongly on the gap, and may not be converged.", "d = χ⁽²⁾/2 in pm/V, with x along a, y along b and z normal to both: d₂₂ = −159, d₁₆ = −48.1, d₁₄ = +32.7, d₂₃ = +8.73, and symmetry gives the rest.", "Kurtz and Perry's root mean square over orientations, as for a powder, is 83.9 pm/V. With the pump and its harmonic polarised alike, d reaches 159 pm/V, along b.", "The electrons' refractive index at low frequency is 3.403 for light polarised at θ = 28° from z and φ = 0° from x; 3.612 at θ = 62° from z and φ = 180° from x; 3.900 along b (x lies along a, and z is normal to a and b). Miller's ratio, the powder's d over the cube of the mean susceptibility of 12.3, is 0.045 pm/V. The run bounds its own numerical error at 0.64 pm/V in an entry of d.", "Spin–orbit coupling, which this response leaves out, closes the crystal's calculated gap, and if it closes the real one these values don't hold.", "The remaining notes are on the crystal's structure and ground state.", "Spin–orbit coupling takes the ground state's density of states at the Fermi level from 0.00 to 0.02 per eV per atom."]}, "run_times": {"this_property": ["r²SCAN DFPT Raman tensors and χ⁽²⁾ with their ground state (14 atoms, 72 k-points, 363-point k-mesh for the density and further k-points of its own for the field's response): 49 min on 16 vCPUs (Intel Xeon)."]}}